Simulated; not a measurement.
{"formula": "LiH", "space_group": "Fm-3m", "property": "the optical frequencies, with the atoms that move in each", "method": {"name": "lattice dynamics at Γ, starting from the crystal as relaxed in BEEF-vdW", "program": "VASP 6.6.1", "run_in": "BEEF-vdW", "as_run": ["VASP calculated the vibrations at Γ from displacements in BEEF-vdW, for the relaxed crystal."], "in_general": "The harmonic frequencies at the zone centre of the primitive cell are calculated in the ground state's own method and magnetic order, for a metal or an insulator. They leave out the longitudinal shift, anharmonicity and the rest of the zone, so they can't show that a crystal is stable. Against 15 or more crystals' measurements, r²SCAN's and HSE06's highest frequency was typically 2 or 3% off, more if soft. Our DFT code gives the force constants, or VASP the forces on displaced atoms, from which our own scripts take them. The scripts impose the crystal's symmetry and the acoustic sum rule, and find the modes."}, "notes": ["VASP calculated the vibrations at Γ from displacements in BEEF-vdW, for the relaxed crystal."], "values": {"lowest_optical_vibration_at_Γ_in_cm⁻¹": 550, "highest_vibration_at_Γ_without_the_longitudinal_shift_in_cm⁻¹": 550}, "structure": {"cell": {"a": 4.021}, "sites": [["Li", "4a", 0, 0, 0], ["H", "4b", 0.5, 0.5, 0.5]], "relaxed_in": "BEEF-vdW", "starting_structure": "a measured one, of the deuterated compound, from the Crystallography Open Database"}, "notes_on_the_results": {"notes": ["Optical vibrations at Γ in cm⁻¹: 550 (×3). Its kinetic energy is 87% H and 13% Li. In a polar crystal these are the transverse frequencies.", "Each element's frequency in cm⁻¹, if one of its atoms moved in every primitive cell, all in step, with the other atoms held, as a root mean square over sites and directions: Li 196 and H 514. That leaves out the forces between an atom and its own copies, the nearest 2.8 Å away, so an atom that moved alone could be far faster. The root mean square of all the frequencies at Γ, with the three acoustic ones as zero, is 389 cm⁻¹."]}, "run_times": {"this_calculation": ["VASP, BEEF-vdW forces in one displaced cell for Γ phonons, 4 runs (2 atoms, 8×8×8 k-mesh): 13 to 20 s each on 16 vCPUs (AMD EPYC), summing to 62 s."]}}